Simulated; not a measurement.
{"fragment": "SiBr2Cl", "formula": "SiBr2Cl", "face": "hexagonal MoSi₂(10-11)", "about": "Part of a network of reactions for the thermal atomic layer deposition of MoSi2 on itself. The slab was cut from the crystal at rev-vdW-DF2's lattice (a = 4.612, c = 6.600 Å), and is 6.8 Å thick, with its lowest 45% of atoms held and Si outermost. In rev-vdW-DF2 it had the lowest surface energy, by only 0.7%, of 24 endings of 6 low-index faces that aren't polar, each in its smallest cell, at chemical potentials midway between those of the film's equilibria with its two neighbouring solids. In rev-vdW-DF2's tests of this slab with Cl, CO and an adatom, a finer k-mesh than the energies' moved an energy of adsorption by up to 0.02 eV (1.5%), a wider cell (where the site was the same) by 0.02 eV (1.3%), and more held layers by 0.03 eV (2.0%), where the percentages are of those energies' mean size. The solid MoSi2 of a cycle's reactions is the usual form, against which this one's static energy is +0.028 eV an atom in rev-vdW-DF2. The film is taken to be this form of the crystal, though it may grow in another, or be amorphous.", "method": "Plane-wave PAW DFT. rev-vdW-DF2 made the structures and vibrations, from starts that learned potentials proposed, and r²SCAN+rVV10, optB88-vdW and RPBE are single points on those structures. optB88-vdW is close kin to rev-vdW-DF2, so their agreement shows little, and RPBE has no dispersion, so it binds large fragments too weakly. A star marks what is adsorbed. Each fragment is alone in its cell on a clean face, where a film that grows is crowded and rough. Energies are electronic, with no zero-point energy unless they say so. The slab is Mo18Si42, with its lowest 27 atoms held, in a cell of 1.07 nm² by 22.5 Å, with a dipole correction. Its k-mesh is 2×2 shifted for structures and 3×3 for energies, which are extrapolated from a Gaussian smearing of 0.2 eV. Each energy had a search for lower electronic states. rev-vdW-DF2's also tested for a magnet, and the other methods have spin only where it found one. Free molecules and solids were relaxed in rev-vdW-DF2 too, in cells and meshes of their own, and each method has one cutoff for them and the slab. Atoms count as bonded within 1.22 times the sum of their covalent radii plus 0.1 Å, and hollows of different stacking aren't told apart. Wavenumbers are with the slab held still, so by the reduced mass the stretch of a bond to one of its atoms is too low, by up to about half where that atom is much the lighter.", "search": "The learned potential PET-MAD relaxed 112 starts, which were made by docking it at random sites. It then tried 64 changes to the lowest. Another learned potential relaxed 144 more starts. DFT relaxed 5 of the proposed structures.", "known_errors": ["Against 9 binding energies of H, O and small molecules on Ru, Rh and Ir, derived from measurements, the mean absolute error was 0.33 eV (29% of the mean size) in rev-vdW-DF2, 0.49 (43%) in r²SCAN+rVV10, 0.33 (29%) in optB88-vdW and 0.29 (25%) in RPBE. In rev-vdW-DF2, all of them were too strong. RPBE's error is mostly that of NH₃ and two alkanes, which it binds too weakly or not at all. In rev-vdW-DF2, 7 differences between them of over 0.2 eV (0.61 on average) were 25% off, and 100% had the right sign. So rev-vdW-DF2 missed our pass mark (0.2 eV and 25%, with differences under 50% off and 85% right in sign). Trends between faces are barely tested. No measured case had a halogen, a precursor or a large ligand, or was on Mo or a compound.", "A random 75 early fragments were searched again, about three times as hard and from another seed. In rev-vdW-DF2 that found a state over 0.1 eV lower (3% of a mean formation energy) in 6 of them, by at most 0.8 eV. The larger ones among them had had about 50 to 65 starts on PET-MAD, where later ones have 112."], "first_starts_that_became_something_else_on_PET-MAD": {"SiBrCl* + Br*": 21, "SiBr2* + Cl*": 11, "SiBr* + Br* + Cl*": 2, "SiCl* + 2 Br*": 1}, "formation_energy_eV": {"reaction": "HCl(g) + SiH4(g) + 2 HBr(g) → SiBr2Cl* + 3.5 H2(g)", "rev-vdW-DF2": -3.15, "r²SCAN+rVV10": -3.3, "optB88-vdW": -3.26, "RPBE": -1.75, "range": "1.55 eV, 54% of their mean size (0.15 eV without RPBE)", "signs": "agree"}, "in_rev-vdW-DF2": {"bonded": "Si to 1 Si; Br to 1 Mo and 1 Si", "bonds_to_the_slab_Å": {"Si2–Si(s)": [2.36], "Br3–Mo(s)": [2.81], "Br3–Si(s)": [2.81]}, "own_bonds_Å": {"Cl1–Si2": 2.07, "Si2–Br3": 2.44, "Si2–Br4": 2.24}, "bader_charge_e": -0.42, "bader_charges_e": {"Cl1": -0.72, "Si2": 1.45, "Br3": -0.53, "Br4": -0.62}, "work_function_eV": {"clean": 5.07, "with_it": 4.88}, "d_band_centre_of_the_bonded_atoms_when_clean_eV": -0.1, "largest_move_of_a_slab_atom_Å": 1.11, "wavenumbers_cm-1": "34 42 56 78 90 103 113 131 183 289 422 506", "poses_and_their_eV_above_it_on_the_structures_mesh": [["Si to 1 Si; Br to 1 Mo and 1 Si", 0.0], ["Si to 1 Si", 0.06], ["Si to 1 Si", 0.08]], "structure_Å": "Cl1 0.00 0.00 2.99; Si2 1.53 0.39 1.64; Br3 1.34 2.81 1.39; Br4 3.41 0.17 2.83; Si(s) 1.26 -0.44 -0.55; Mo(s) 2.03 3.70 -1.18; Si(s) -1.12 2.08 0.25"}, "notes_on_the_results": {"doubts": ["It moves an atom of the slab by 1.11 Å, so it doesn't simply lie on the face as that was cut."]}, "run_times": ["a search for a fragment's poses with the learned potential PET-MAD (64 atoms): 247 s on 16 vCPUs (AMD EPYC).", "relaxations with a learned potential, and not DFT (64 atoms): 20 s on one shared H100.", "rev-vdW-DF2 relaxation of a slab, 6 runs (60 to 64 atoms): 35 to 170 s each on 16 vCPUs (AMD EPYC, Intel Xeon).", "rev-vdW-DF2 single point on a slab, with a search for lower electronic states, 4 runs (60 to 64 atoms): 17 to 1,048 s each on 16 vCPUs (AMD EPYC, Intel Xeon).", "r²SCAN+rVV10 single point on a slab, with a search for lower electronic states, 2 runs (60 to 64 atoms): 61 to 87 s each on 16 vCPUs (AMD EPYC).", "optB88-vdW single point on a slab, with a search for lower electronic states, 2 runs (60 to 64 atoms): 30 to 101 s each on 16 vCPUs (AMD EPYC, Intel Xeon).", "RPBE single point on a slab, with a search for lower electronic states, 2 runs (60 to 64 atoms): 32 to 34 s each on 16 vCPUs (Intel Xeon).", "rev-vdW-DF2 force constants of an adsorbate by finite differences in the DFT code (64 atoms): 329 s on 16 vCPUs (Intel Xeon)."]}